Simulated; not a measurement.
{"formula": "Hf2FePdSb2", "space_group": "I-42d", "property": "band gap under pressure", "method": {"name": "r²SCAN, from cells of slightly less and more volume with the shape and atoms relaxed, at 0 K", "program": "dft", "known_error": "In our tests of r²SCAN on nine mostly stiff crystals without moments, the gap's dE/d ln V was on average 1.0 eV from the measured one and its dE/dP 7 meV per GPa, though a soft crystal's error per GPa can be many times that."}, "notes": ["The slopes leave out spin–orbit coupling, which can change them."], "caution": "Some of these results are doubtful; see the notes after them.", "structure": {"cell": {"a": 6.207, "c": 12.28}, "sites": [["Hf", "8d", 0.2379, 0.25, 0.125], ["Fe", "4a", 0, 0, 0], ["Pd", "4b", 0, 0, 0.5], ["Sb", "8d", 0.7655, 0.25, 0.125]], "relaxed_in": "r²SCAN", "starting_structure": "a calculated one from the Open Quantum Materials Database"}, "values": {"gap_slope_with_pressure_meV_per_GPa": null, "gap_slope_with_log_volume_eV": null, "least_direct_gap_slope_with_log_volume_eV": -1.49, "hydrostatic_bulk_modulus_GPa": 145}, "ground_state": {"method": "r²SCAN", "program": "dft", "energy_above_hull_meV_per_atom": 0, "band_gap_eV": 0.96, "band_gap_with_spin_orbit_eV": 0.96, "magnetic_order": "none"}, "notes_on_the_results": {"notes": ["With 2% less and more volume (steps of 0.02 in ln V), and the shape and atoms relaxed, the pressure changes by +3.02 and −2.76 GPa, which is a bulk modulus of 145 GPa. Each 1% of volume changes a by 0.34% and c by 0.32%.", "The r²SCAN gap changes by +16 meV when squeezed and by −27 meV when stretched. Those make no single slope, as the top of the valence bands moves to another k-point when squeezed. The squeezed side alone gives a dE/d ln V of −0.79 eV and the stretched side −1.37, and neither counts as a result.", "The least direct gap changes by +30 meV when squeezed and by −29 meV when stretched, so its dE/d ln V is −1.49 eV and its dE/dP is 10.3 meV per GPa.", "The remaining notes are on the crystal's structure and ground state.", "Without spin–orbit coupling, a narrow gap in r²SCAN of a compound of Sb, Te, Hg or Tl can be too wide as well as too narrow."]}, "run_times": {"this_property": ["r²SCAN relaxation in a fixed cell, 5 runs (12 atoms, 144 k-points): from 11 s (1 step) to 18 s (4 steps) on 16 vCPUs (AMD EPYC), summing to 75 s.", "r²SCAN single point with band energies, 3 runs (12 atoms, bands at 32 k-points): from 23 s (36 k-points) to 32 s (5×5×5 k-mesh) on 4 vCPUs (AMD EPYC), summing to 78 s.", "Together these used 25 vCPU-minutes."]}}